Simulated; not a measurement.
{"formula": "LiBH4", "space_group": "P6_3mc", "property": "electric field gradients and quadrupole couplings", "method": {"name": "r²SCAN", "program": "dft", "known_error": "In our tests on 74 crystals, 83 quadrupole couplings of various elements lay typically 10% from the measured ones, and within 25% four times in five, though small ones can be far off."}, "notes": ["The gradients are for atoms at rest. Vzz is the tensor's principal value of largest size. A coupling is the size of eQVzz/h, for the isotope's tabulated quadrupole moment Q (Stone, IAEA, INDC(NDS)-0833, 2021). A site's number counts its element's sites in the structure's order.", "Our tests had no ²H.", "The remaining notes are on the crystal's structure and ground state.", "A real form can lie above another if it is made at high pressure or temperature. DFT can also misrank two forms, as r²SCAN puts rutile above anatase, and hcp Co above bcc.", "The gap in r²SCAN is typically 20 to 30% too narrow, by our tests."], "caution": "The crystal's structure or ground state is in some doubt; see the notes after the results.", "structure": {"cell": {"a": 4.186, "c": 7.231}, "sites": [["Li", "2b", "1/3", "2/3", 0], ["B", "2b", "1/3", "2/3", 0.5719], ["H", "2b", "1/3", "2/3", 0.7395], ["H", "6c", 0.1757, 0.8243, 0.5149]], "relaxed_in": "r²SCAN", "starting_structure": "a calculated one from the Materials Project"}, "values": {"sites": {"Li": {"Vzz_1e21_V_per_m2": 0.123, "asymmetry": 0.0, "isotope": "7Li", "quadrupole_coupling_size_MHz": 0.119, "highest_NQR_line_MHz": 0.059}, "B": {"Vzz_1e21_V_per_m2": 0.153, "asymmetry": 0.0, "Vzz_axis": "along c (towards a neighbouring H)", "isotope": "11B", "quadrupole_coupling_size_MHz": 0.15, "highest_NQR_line_MHz": 0.075}, "H1": {"Vzz_1e21_V_per_m2": 2.25, "asymmetry": 0.0, "isotope": "2H", "quadrupole_coupling_size_MHz": 0.155, "highest_NQR_line_MHz": 0.117}, "H2": {"Vzz_1e21_V_per_m2": 1.77, "asymmetry": 0.18, "isotope": "2H", "quadrupole_coupling_size_MHz": 0.123, "highest_NQR_line_MHz": 0.097}}}, "ground_state": {"method": "r²SCAN", "program": "dft", "energy_above_hull_meV_per_atom": 35, "magnetic_order": "none"}, "notes_on_the_results": {"notes": ["By Löwdin's projections, B's p orbital along the axis of Vzz holds 0.93 electrons, and the two across it 0.99 each on average. These counts move charge from anions to cations, so they compare only between sites with like neighbours, and to about 0.03 electron. In our tests an imbalance of under 0.2 electron followed the gradient poorly.", "The remaining notes are on the crystal's structure and ground state.", "The crystal's relaxation moved far from the starting structure.", "The crystal lies 35 meV per atom above another structure of this formula, one from the Materials Project in space group Pnma."]}, "run_times": {"this_property": ["r²SCAN single point with electric field gradients (12 atoms, 405 k-points): 4 s on 4 vCPUs (AMD EPYC).", "r²SCAN single point (12 atoms, 405 k-points): 5 s on 4 vCPUs (AMD EPYC).", "Together these used 36 vCPU-seconds."]}}